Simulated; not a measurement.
{"formula": "HoPd2Si2", "space_group": "I4/mmm", "property": "plasma frequency and Fermi velocity", "method": {"name": "r²SCAN", "program": "Our DFT code and BoltzTraP2 26.3.1", "known_error": "In our tests on 28 metals, its plasma frequencies missed the measured ones by 13% in the median and were mostly too high, most of all in the magnets Fe and FeSn, at 1.7 and 2.6 times the measured."}, "notes": ["BoltzTraP2 interpolated the bands from 264 irreducible k-points. The sums over the Fermi surface are at 300 K, without spin–orbit coupling. The plasma frequency is Drude's, unscreened. All electrons are taken to have one mean free path λ, which isn't calculated. Correlations that make electrons heavier are left out.", "The remaining notes are on the crystal's structure and ground state.", "Ho is calculated as trivalent, with its 4f electrons held in the core, so their moment and levels are left out. Its PAW file is pslibrary's, regenerated with an added f projector that was set by agreement with VASP."], "structure": {"cell": {"a": 4.118, "c": 9.902}, "sites": [["Ho", "2a", 0, 0, 0], ["Pd", "4d", 0, 0.5, 0.25], ["Si", "4e", 0, 0, 0.3835]], "relaxed_in": "r²SCAN", "starting_structure": "a calculated one from the Materials Project"}, "values": {"plasma_frequency_eV": 5.63, "rms_fermi_velocity_1e5_m_per_s": 7.02, "resistivity_times_mean_free_path_1e-16_ohm_m2": 11.1, "lowest_plasma_frequency_eV": 4.79, "highest_plasma_frequency_eV": 7.0, "resistivity_times_mean_free_path_along_best_axis_1e-16_ohm_m2": 7.6, "resistivity_times_mean_free_path_along_worst_axis_1e-16_ohm_m2": 14.5}, "ground_state": {"method": "r²SCAN", "program": "our DFT code", "energy_above_hull_meV_per_atom": 0, "magnetic_order_without_4f_moments": "none"}, "notes_on_the_results": {"notes": ["The plasma frequency is 4.79 eV in the ab plane and 7.00 along c, with a root mean square of 5.63.", "The resistivity times λ is 14.5 × 10⁻¹⁶ Ω m² in the ab plane and 7.60 along c, with a harmonic mean of 11.1."]}, "run_times": {"this_property": ["Our DFT code, r²SCAN single point with band energies, 3 runs (5 atoms, 512 k-points): from 9 s (bands at 89 k-points) to 15 s (bands at 264 k-points) on 4 vCPUs (AMD EPYC), summing to 37 s.", "BoltzTraP2, band interpolation and Boltzmann transport, 2 runs (5 atoms, 3 bands): 7 s (89 irreducible k-points) and 8 s (264 irreducible k-points) on 4 vCPUs (AMD EPYC).", "Together these used 3.5 vCPU-minutes."]}}